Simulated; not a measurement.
{"series": "Ions by the loss of Cl from MoCp₃₋ₙClₙ, in the gas", "what_changes": "the number of Cp ligands that Cl replaces, n", "about": "These values are gathered from the members' own records, and the series may have further members that aren't given here. A pair of members is compared in the methods that have both. The methods disagree on it if two put it in opposite orders, each by more than any stated margin, and it's otherwise too close to tell if one is within that margin. Signs are counted likewise. A percentage is null where the mean size is within the margin. Agreement between methods doesn't show that they're right.", "quantities": [{"quantity": "the threshold at 0 K of dissociative attachment, with the electron on what is lost, in eV", "methods_and_checks": ["A threshold is the least energy that an electron has to bring for the parts at rest, with no barrier or resonance calculated, and a negative one means that the step gives out energy. Single points in PySCF, in a triple-zeta basis with diffuse functions (quadruple zeta for CCSD(T)), on ωB97X-D3(BJ) structures, with a shared spin–orbit shift and, unless the value is vertical, zero-point energy. A member may never have been made. Each ion has the lowest form that any start reached. Other isomers weren't searched for, and may lie lower. Thresholds of attachment aren't checked against measurements."], "members": [{"member": "e⁻ + MoCp2Cl → MoCp2 + Cl⁻", "ωB97M-V": -0.09, "PBE0-D3(BJ)": -0.06, "r²SCAN-D4": -0.01, "B2GP-PLYP-D3(BJ)": 0.13}, {"member": "e⁻ + MoCpCl2 → MoCpCl + Cl⁻", "ωB97M-V": 0.31, "PBE0-D3(BJ)": 0.39, "r²SCAN-D4": 0.46, "B2GP-PLYP-D3(BJ)": 0.28, "CCSD(T)": 0.31}, {"member": "e⁻ + MoCl3 → MoCl2 + Cl⁻", "ωB97M-V": 0.35, "PBE0-D3(BJ)": 0.43, "r²SCAN-D4": 0.47, "B2GP-PLYP-D3(BJ)": 0.48, "CCSD(T)": 0.41}], "agreement": {"margin": 0.05, "all methods": {"on_each_member's_sign": {"agree": 2, "disagree": 1}, "on_each_pair's_order": {"agree": 2, "disagree": 0, "too_close_to_tell": 1}}, "PBE0-D3(BJ) against ωB97M-V": {"on_each_member's_sign": {"agree": 3, "disagree": 0}, "on_each_pair's_order": {"agree": 2, "disagree": 0, "too_close_to_tell": 1}, "mean_difference": 0.0633, "mean_absolute_difference_as_percent_of_the_mean_size": 25.3, "mean_absolute_difference_in_changes_between_members_as_percent_of_their_mean_size": 11.4}, "r²SCAN-D4 against ωB97M-V": {"on_each_member's_sign": {"agree": 2, "disagree": 0, "too_close_to_tell": 1}, "on_each_pair's_order": {"agree": 2, "disagree": 0, "too_close_to_tell": 1}, "mean_difference": 0.117, "mean_absolute_difference_as_percent_of_the_mean_size": 46.7, "mean_absolute_difference_in_changes_between_members_as_percent_of_their_mean_size": 15.9}, "B2GP-PLYP-D3(BJ) against ωB97M-V": {"on_each_member's_sign": {"agree": 2, "disagree": 1}, "on_each_pair's_order": {"agree": 2, "disagree": 0, "too_close_to_tell": 1}, "mean_difference": 0.107, "mean_absolute_difference_as_percent_of_the_mean_size": 50.7, "mean_absolute_difference_in_changes_between_members_as_percent_of_their_mean_size": 56.8}, "CCSD(T) against ωB97M-V": {"on_each_member's_sign": {"agree": 2, "disagree": 0}, "on_each_pair's_order": {"agree": 0, "disagree": 0, "too_close_to_tell": 1}, "mean_difference": 0.03, "mean_absolute_difference_as_percent_of_the_mean_size": 9.1, "mean_absolute_difference_in_changes_between_members_as_percent_of_their_mean_size": null}}}, {"quantity": "the threshold at 0 K of dissociative ionisation, in eV", "methods_and_checks": ["A threshold is the least energy that an electron has to bring for the parts at rest, with no barrier or resonance calculated, and a negative one means that the step gives out energy. Single points in PySCF, in a triple-zeta basis with diffuse functions (quadruple zeta for CCSD(T)), on ωB97X-D3(BJ) structures, with a shared spin–orbit shift and, unless the value is vertical, zero-point energy. A member may never have been made. Each ion has the lowest form that any start reached. Other isomers weren't searched for, and may lie lower. The check that follows covers only the members that are marked as within it. On 16 measured thresholds of dissociative ionisation (of halomethanes, three hydrides and three carbonyls), ωB97M-V is off by a mean of 0.25 eV (2.1%), which passes the limit of 3% that was set beforehand, as do its trends."], "members": [{"member": "e⁻ + MoCp2Cl → MoCp2⁺ + Cl + 2 e⁻", "ωB97M-V": 9.35, "PBE0-D3(BJ)": 9.26, "r²SCAN-D4": 9.4, "B2GP-PLYP-D3(BJ)": 9.54}, {"member": "e⁻ + MoCpCl2 → MoCpCl⁺ + Cl + 2 e⁻", "ωB97M-V": 10.54, "PBE0-D3(BJ)": 10.41, "r²SCAN-D4": 10.51, "B2GP-PLYP-D3(BJ)": 10.37, "CCSD(T)": 10.45}, {"member": "e⁻ + MoCl3 → MoCl2⁺ + Cl + 2 e⁻", "ωB97M-V": 12.62, "PBE0-D3(BJ)": 12.59, "r²SCAN-D4": 12.57, "B2GP-PLYP-D3(BJ)": 12.55, "CCSD(T)": 12.55}], "agreement": {"margin": 0.05, "all methods": {"on_each_member's_sign": {"agree": 3, "disagree": 0}, "on_each_pair's_order": {"agree": 3, "disagree": 0}}, "PBE0-D3(BJ) against ωB97M-V": {"on_each_member's_sign": {"agree": 3, "disagree": 0}, "on_each_pair's_order": {"agree": 3, "disagree": 0}, "mean_difference": -0.0833, "mean_absolute_difference_as_percent_of_the_mean_size": 0.8, "mean_absolute_difference_in_changes_between_members_as_percent_of_their_mean_size": 3.1}, "r²SCAN-D4 against ωB97M-V": {"on_each_member's_sign": {"agree": 3, "disagree": 0}, "on_each_pair's_order": {"agree": 3, "disagree": 0}, "mean_difference": -0.01, "mean_absolute_difference_as_percent_of_the_mean_size": 0.4, "mean_absolute_difference_in_changes_between_members_as_percent_of_their_mean_size": 3.1}, "B2GP-PLYP-D3(BJ) against ωB97M-V": {"on_each_member's_sign": {"agree": 3, "disagree": 0}, "on_each_pair's_order": {"agree": 3, "disagree": 0}, "mean_difference": -0.0167, "mean_absolute_difference_as_percent_of_the_mean_size": 1.3, "mean_absolute_difference_in_changes_between_members_as_percent_of_their_mean_size": 11.0}, "CCSD(T) against ωB97M-V": {"on_each_member's_sign": {"agree": 2, "disagree": 0}, "on_each_pair's_order": {"agree": 1, "disagree": 0}, "mean_difference": -0.08, "mean_absolute_difference_as_percent_of_the_mean_size": 0.7, "mean_absolute_difference_in_changes_between_members_as_percent_of_their_mean_size": 1.0}}}, {"quantity": "the threshold at 0 K of dissociative attachment, with the electron on what remains, in eV", "methods_and_checks": ["A threshold is the least energy that an electron has to bring for the parts at rest, with no barrier or resonance calculated, and a negative one means that the step gives out energy. Single points in PySCF, in a triple-zeta basis with diffuse functions (quadruple zeta for CCSD(T)), on ωB97X-D3(BJ) structures, with a shared spin–orbit shift and, unless the value is vertical, zero-point energy. A member may never have been made. Each ion has the lowest form that any start reached. Other isomers weren't searched for, and may lie lower. Thresholds of attachment aren't checked against measurements."], "members": [{"member": "e⁻ + MoCp2Cl → MoCp2⁻ + Cl", "ωB97M-V": 3.04, "PBE0-D3(BJ)": 2.97, "r²SCAN-D4": 3.06, "B2GP-PLYP-D3(BJ)": 2.87}, {"member": "e⁻ + MoCpCl2 → MoCpCl⁻ + Cl", "ωB97M-V": 2.98, "PBE0-D3(BJ)": 3.17, "r²SCAN-D4": 3.29, "B2GP-PLYP-D3(BJ)": 2.79, "CCSD(T)": 2.81}, {"member": "e⁻ + MoCl3 → MoCl2⁻ + Cl", "ωB97M-V": 1.58, "PBE0-D3(BJ)": 1.57, "r²SCAN-D4": 1.71, "B2GP-PLYP-D3(BJ)": 1.63, "CCSD(T)": 1.48}], "agreement": {"margin": 0.05, "all methods": {"on_each_member's_sign": {"agree": 3, "disagree": 0}, "on_each_pair's_order": {"agree": 2, "disagree": 1}}, "PBE0-D3(BJ) against ωB97M-V": {"on_each_member's_sign": {"agree": 3, "disagree": 0}, "on_each_pair's_order": {"agree": 2, "disagree": 1}, "mean_difference": 0.0367, "mean_absolute_difference_as_percent_of_the_mean_size": 3.6, "mean_absolute_difference_in_changes_between_members_as_percent_of_their_mean_size": 17.8}, "r²SCAN-D4 against ωB97M-V": {"on_each_member's_sign": {"agree": 3, "disagree": 0}, "on_each_pair's_order": {"agree": 2, "disagree": 1}, "mean_difference": 0.153, "mean_absolute_difference_as_percent_of_the_mean_size": 6.1, "mean_absolute_difference_in_changes_between_members_as_percent_of_their_mean_size": 19.9}, "B2GP-PLYP-D3(BJ) against ωB97M-V": {"on_each_member's_sign": {"agree": 3, "disagree": 0}, "on_each_pair's_order": {"agree": 3, "disagree": 0}, "mean_difference": -0.103, "mean_absolute_difference_as_percent_of_the_mean_size": 5.4, "mean_absolute_difference_in_changes_between_members_as_percent_of_their_mean_size": 16.4}, "CCSD(T) against ωB97M-V": {"on_each_member's_sign": {"agree": 2, "disagree": 0}, "on_each_pair's_order": {"agree": 1, "disagree": 0}, "mean_difference": -0.135, "mean_absolute_difference_as_percent_of_the_mean_size": 5.9, "mean_absolute_difference_in_changes_between_members_as_percent_of_their_mean_size": 5.0}}}]}